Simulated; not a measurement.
{"formula": "ScVFe2", "space_group": "P4/mmm", "property": "orbital make-up of the electronic states", "method": {"name": "r²SCAN, with Löwdin's projections of the states", "program": "our DFT code", "known_error": "In our tests on 61 crystals, our DFT code and VASP agreed within 0.05 eV on a centre and 1 point on a share nine times in ten, but another choice of orbitals often changes a share by 10 to 60% of itself, and typically moves a centre by 0.1 eV, or by 0.3 for an early metal's d and 0.7 for a metal's p."}, "notes": ["Our DFT code projects the states on free atoms' orbitals, made orthogonal by Löwdin's method, and our own script averages over energy, so counts and shares are approximate.", "A shell's centre is the mean energy of the middle 80% of its filled states, over all its element's atoms, and its marks are the means around their 10% and 90% points. Its count includes its share of the bonds, so a formally empty shell has one too.", "Energies are from the Fermi level, and states are counted down to −12 eV, or −17 for Sc 3d and V 3d. A shell may have gaps between its marks, so its centre is a mean and needn't be a level. Weight in a distant band can pull a mark far out, and the centre too.", "Densities of states are of both spins, and are converged to about 5%, except beside narrow peaks and in dips. Those at the Fermi level are averaged over about 0.1 eV, so beside a steep edge they take in its tail.", "The rest of the states lies in shells that aren't named, such as most elements' outer s, or in no orbital, as between the atoms. Most metals' empty p shells aren't projected on, so their neighbours' counts and shares take in part of that weight.", "The d shell of Sc is wide enough to take in part of the neighbours' states, so its weight in the filled states and at the Fermi level can be too high.", "The remaining notes are on the crystal's structure and ground state.", "r²SCAN puts the magnetic metals Cr, Fe and Co too low in energy beside many of their compounds, so one that has been made can seem unstable, most of all where that element is among its competing phases.", "r²SCAN can give a metal moments that are too large, or that the real one lacks, and can choose the wrong order."], "structure": {"cell": {"a": 3.019, "c": 6.39}, "sites": [["Sc", "1a", 0, 0, 0], ["V", "1b", 0, 0, 0.5], ["Fe", "2h", 0.5, 0.5, 0.2846]], "relaxed_in": "r²SCAN", "starting_structure": "a calculated one from the Alexandria database"}, "values": {"filled_shells": {"Sc 3d": {"electrons_per_atom": 2.0, "centre_eV": -1.59, "lower_mark_eV": -3.7, "upper_mark_eV": -0.3}, "V 3d": {"electrons_per_atom": 3.9, "centre_eV": -2.23, "lower_mark_eV": -3.9, "upper_mark_eV": -0.7}, "Fe 3d": {"electrons_per_atom": 6.8, "centre_eV": -2.54, "lower_mark_eV": -3.9, "upper_mark_eV": -0.6}}, "states_at_the_fermi_level_per_eV_per_atom": 0.81, "mean_states_per_eV_per_atom_in_ranges_from_the_fermi_level": {"−1.5 to 0 eV": 1.01, "−0.3 to 0 eV": 0.97, "0 to 0.3 eV": 0.79, "0 to 1.5 eV": 1.04}, "shares_at_the_fermi_level_percent": {"Fe 3d": 53, "V 3d": 15, "Sc 3d": 14, "the rest": 17}, "states_at_the_fermi_level_per_eV_per_atom_of_its_element": {"Sc 3d": 0.46, "V 3d": 0.49, "Fe 3d": 0.87}}, "ground_state": {"method": "r²SCAN", "program": "our DFT code", "energy_above_hull_meV_per_atom": 126, "magnetic_order": "ferrimagnetic"}, "notes_on_the_results": {"notes": ["Within 1.5 eV of the Fermi level the density of states, per eV and atom and averaged over about 0.1 eV, is highest (1.73) at +1.35 eV. Within 1.5 eV of the Fermi level it is lowest (0.56) at +0.65 eV."]}, "run_times": {"this_property": ["Our DFT code, r²SCAN single point with density of states (4 atoms, 864 k-points, 5,324-point k-mesh for the density of states, spin-polarised): 46 s on 4 vCPUs (AMD EPYC)."]}}